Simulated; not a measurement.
{"formula": "CaMg2Ti2O7", "space_group": "Cmc2_1", "property": "Bader charges", "method": {"name": "r²SCAN, with Bader's analysis of the density", "program": "our DFT code", "known_error": "In our tests on over 100 crystals, our DFT code's and VASP's mean charges of an element differed by 0.01 e in the median, and by about 0.3 e at most, in perchlorates, where our DFT code's match a calculation with all the electrons."}, "notes": ["Sites are numbered by element in the order of the structure's list, and are given only where an element's atoms differ by 0.05 e or more.", "A Bader charge is not an oxidation state: in a salt it's usually smaller, and in an alloy it also counts how the atoms share the space.", "Our own script averages the atoms' charges, and gives any maximum of the density on a bond between two like atoms of a non-metal or metalloid to those atoms.", "The remaining notes are on the crystal's structure and ground state.", "In a wide-gap oxide of Ti, V, Nb, Ta, Mo or W, the gap in r²SCAN is typically 0 to 15% below the measured edge of absorption, by our tests."], "structure": {"cell": {"a": 17.934, "b": 5.277, "c": 5.393}, "sites": [["Ca", "4a", 0, 0.2367, 0], ["Mg", "8b", 0.1943, 0.2155, 0.114], ["Ti", "8b", 0.109, 0.2531, 0.5596], ["O", "4a", 0, 0.329, 0.5679], ["O", "8b", 0.0895, 0.0548, 0.2451], ["O", "8b", 0.1279, 0.4316, 0.8657], ["O", "8b", 0.2092, 0.1479, 0.4969]], "relaxed_in": "r²SCAN", "starting_structure": "a calculated one from the Open Quantum Materials Database"}, "values": {"mean_charges_e": {"Ca": 1.59, "Mg": 1.76, "Ti": 2.33, "O": -1.39}, "charges_of_unlike_sites_e": {"O1": -1.33, "O2": -1.36, "O3": -1.37, "O4": -1.49}, "mean_basin_volumes_Å3": {"Ca": 10.9, "Mg": 4.9, "Ti": 6.7, "O": 13.3}}, "ground_state": {"method": "r²SCAN", "program": "our DFT code", "energy_above_hull_meV_per_atom": 51, "magnetic_order": "none"}, "run_times": {"this_property": ["Our DFT code, r²SCAN single point with Bader charges (24 atoms, 200 k-points): 18 s on 16 vCPUs (AMD EPYC)."]}}